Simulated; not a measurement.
{"formula": "EuYb2SbBr3", "space_group": "P4/mmm", "property": "Mössbauer parameters", "of": {"nucleus": "121Sb"}, "method": {"name": "r²SCAN+rVV10", "program": "dft", "known_error": "In our tests its isomer shifts missed 16 measured ones by 0.5 mm/s on average, and its quadrupole couplings missed 83 measured ones of various elements, three of them Sb's, by 10% in the median."}, "notes": ["The parameters are for atoms at rest. Velocities are for the γ ray of 37.13 keV. The coupling is eQVzz, for the ground level's tabulated quadrupole moment Q of −543 mb (Stone, IAEA, INDC(NDS)-0833, 2021).", "The hyperfine field rests on the calculated magnetic order, leaves out its orbital and dipolar parts, and isn't given as a value. At Sb in Pd₂MnSb it was 15% too large (Phys. Rev. C 13, OSTI 7362589).", "The isomer shift is against InSb, from the density at the nucleus by a straight line that is fitted to the measured shifts of 16 sites. In our tests that line put InSb itself at +0.47 mm/s, and not at zero. How well it ranks similar crystals hasn't been tested.", "Spin–orbit coupling is left out, which can move the gradients at and beside Eu, Yb and Sb. In our tests it moved some heavy elements' by next to nothing, and Bi's in Bi₂Se₃ by over half.", "The gradients are those of the magnetic state, whose order, uneven filling of the orbitals or slight distortion can give a site a gradient or an asymmetry that the structure's symmetry forbids.", "The remaining notes are on the crystal's structure and ground state.", "r²SCAN can make the volume of a compound of divalent Eu 5% too small. r²SCAN binds trivalent Yb too weakly, by about 0.6 eV for each Yb atom beyond its usual error, and divalent YbCl₂ by 0.4, in our tests against measurement."], "caution": "The crystal's structure or ground state is in some doubt; see the notes after the results.", "structure": {"cell": {"a": 6.049, "c": 6.157}, "sites": [["Eu", "1a", 0, 0, 0], ["Yb", "2e", 0, 0.5, 0.5], ["Sb", "1b", 0, 0, 0.5], ["Br", "1d", 0.5, 0.5, 0.5], ["Br", "2f", 0, 0.5, 0]], "relaxed_in": "r²SCAN+rVV10", "starting_structure": "a calculated one from the Open Quantum Materials Database"}, "values": {"sites": {"Sb": {"isomer_shift_mm_per_s": 1.77, "quadrupole_coupling_mm_per_s": 1.79, "Vzz_1e21_V_per_m2": -4.09, "asymmetry": 0, "Vzz_axis": "along c (towards a neighbouring Eu)", "contact_hyperfine_field_T": null}}}, "ground_state": {"method": "r²SCAN+rVV10", "program": "dft", "energy_above_hull_meV_per_atom": 57, "magnetic_order": "ferromagnetic", "kind_of_order_is_decided_in_this_method": false}, "notes_on_the_results": {"notes": ["At Sb the calculation gives a contact hyperfine field of −12.2 T, counted as positive along the crystal's net spin moment.", "By Löwdin's projections, Sb's valence shell holds 1.36 s and 3.97 p electrons, of which the p orbital along the axis of Vzz holds 1.30 electrons, and the two across it 1.34 each on average. These counts move charge from anions to cations, so they compare only between sites with like neighbours, and to about 0.03 electron. In our tests an imbalance of under 0.2 electron followed the gradient poorly. In a few test crystals an s electron was worth about −19 mm/s of shift, and a p electron +1.", "The remaining notes are on the crystal's structure and ground state.", "The magnetic order is undecided, since the lowest states are too close to rank with confidence.", "r²SCAN puts europium's and ytterbium's filled 4f states too high, which often closes a gap, and then makes its magnetic order unreliable. In that functional the crystal's electrons nearly fill whole bands, so the real one may well be a semiconductor.", "Spin–orbit coupling takes the ground state's density of states at the Fermi level from 0.09 to 5.02 per eV per atom. So large a change may come from a sharp peak, and is then unreliable.", "r²SCAN+rVV10 can choose the wrong magnetic order in a metal."]}, "run_times": {"this_property": ["r²SCAN+rVV10 single point with electric field gradients, 2 runs (7 atoms, spin-polarised): 69 s (864 k-points) and 94 s (1,764 k-points) on 16 vCPUs (Intel Xeon).", "r²SCAN+rVV10 single point (7 atoms, 392 k-points, spin-polarised): 45 s on 16 vCPUs (Intel Xeon).", "Together these used 55 vCPU-minutes."]}}